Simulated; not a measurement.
{"formula": "RuSiP3O11", "space_group": "R-3c", "property": "magnetic ground state among collinear orders", "method": {"name": "r²SCAN", "program": "dft", "known_error": "On insulators without a U in our tests, it told rightly whether a magnet has a net moment or is an antiferromagnet in 124 of 135, missed measured ordered moments by 0.4 μB on average, and gave an order to 9 of 22 that really have none. Its competing phases and elements may have used one too. Put on one zero, their energies agreed within 0.13 meV per atom in nine of ten, but about one magnetic run in fifty ended in another state."}, "notes": ["The moments are spins alone, and a site's is that within a sphere whose radius is about 0.4 of its atom's shortest bond. That holds only a third to three quarters of a 4d or 5d ion's spin."], "caution": "Some of these results are doubtful; see the notes after them.", "structure": {"cell": {"a": 8.275, "c": 39.4}, "sites": [["Ru", "12c", 0, 0, 0.1588], ["Si", "12c", 0, 0, 0.04], ["P", "36f", 0.0012, 0.2956, 0.2865], ["O", "6b", 0, 0, 0], ["O", "18e", 0.2104, 0, 0.25], ["O", "36f", 0.0484, 0.2048, 0.5532], ["O", "36f", 0.0884, 0.2241, 0.8727], ["O", "36f", 0.096, 0.2315, 0.1891]], "relaxed_in": "r²SCAN", "starting_structure": "a calculated one from the Materials Project"}, "values": {"magnetic_order": "antiferromagnetic", "kind_of_order_is_decided_in_this_method": false, "net_moment_μB_per_formula_unit": 0.0, "site_moments_μB": {"Ru": [0.65, -0.65]}, "list_of_orders": [{"order": "the ground state's order (spins opposed in none of the Ru–Ru pairs at 4.82 Å and all at 7.19 Å)", "energy_meV_per_magnetic_atom": -0.5}, {"order": "spins opposed in 1/3 of the Ru–Ru pairs at 4.82 Å and all at 7.19 Å", "energy_meV_per_magnetic_atom": -0.5}, {"order": "spins opposed in 2/3 of the Ru–Ru pairs at 4.82 Å and all at 7.19 Å", "energy_meV_per_magnetic_atom": -0.4}, {"order": "spins opposed in all of the Ru–Ru pairs at 4.82 Å and all at 7.19 Å", "energy_meV_per_magnetic_atom": -0.4}, {"order": "parallel spins", "energy_meV_per_magnetic_atom": 0}]}, "measured": ["The measured magnetic order is antiferromagnetic, in a G-type pattern, at 0.08 K, by neutron diffraction, on a powder (Abdeldaim et al., Nature Communications, 2024).", "The measured ordered moment of its Ru atoms is 0.35 μB, at 0.08 K, by neutron diffraction, on a powder (Abdeldaim et al., Nature Communications, 2024).", "A real order can be non-collinear, or repeat over a longer distance than any of the few arrangements that are calculated.", "An ordered moment that is measured by neutrons includes the orbital part, and in an antiferromagnet is lowered by zero-point fluctuations of the spins, while a calculated one is the spin within a sphere."], "ground_state": {"method": "r²SCAN", "program": "dft", "energy_above_hull_meV_per_atom": 19}, "notes_on_the_results": {"notes": ["By their coarse meshes of k-points, the list's energies can be several meV off.", "The lowest orders that were compared lie within 1 meV per magnetic atom of each other, so in this method the crystal would order only below about 10 K, if at all, unless other pairs of spins couple more strongly.", "The magnetic order is undecided, since the lowest states are too close to rank with confidence. One of them has a net moment of 0.5 μB per formula unit, and the values are for another. Spins are parallel out to 4.82 Å, and opposed in all of the Ru–Ru pairs at 7.19 Å and in all at 7.63 Å. The spins form alternating (011) layers, 1.2 Å apart.", "This is the lowest state found from 11 collinear starts. The list's distances and energies, per Ru, are from rougher runs with fewer k-points, on the structure relaxed from parallel spins. With the full k-points, and relaxed only where that promised a gain, this state lies 0.5 meV per Ru below parallel spins. Relaxing this order promised next to no gain, so its structure is the one to which the parallel start relaxed. In the rougher runs, an opposed order at −0.4 meV per Ru has a gap in r²SCAN that is 0.16 eV wider than parallel spins'. The list leaves out further states, from −0.2 up.", "Without a U, the gap in r²SCAN of a compound with moments on an open d shell can be several times too narrow.", "The ground state leaves out spin–orbit coupling, which is strong on Ru, and can change or remove the moments, and with them the order and any gap."]}}